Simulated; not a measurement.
{"formula": "In3AlAs4", "space_group": "P-43m", "property": "point defect", "of": {"defect": "As on Al's site"}, "method": {"name": "r²SCAN+rVV10 supercell at one k-point, searched from several starting structures in PBEsol, corrected for its size, and set against HSE06's band edges, with the energies of the states that are stable or nearly so from a larger supercell of 96 atoms", "program": "VASP 6.6.1, with our DFT code for the band edges and the permittivity, and pydefect 0.10.1 for the correction", "known_error": "This sort of defect wasn't checked systematically, but donors' levels deeper than 0.1 eV were 0.4 eV from measured ones on average, and anion vacancies' 0.6 eV; formation energies were 0.5 eV off for Schottky and Frenkel pairs, nearly all in halides, and a like calculation of neutral oxygen vacancies was 0.8 eV off; those tests had no larger supercell."}, "notes": ["Charges from +2 to −2 were calculated, in a supercell of 48 atoms whose images lie 10.3 Å apart. There, at one mean-value k-point, away from Γ, VASP relaxed 14 defect structures with PBEsol, and then, with r²SCAN+rVV10, the best at each charge that the defect held. A relaxation stops, often at its first step in the second functional, once it is predicted to gain under 4 meV more in the first or 8 meV in the second, and that gain is counted. One that runs out of steps may have up to 50 meV left. The size correction (after Kumagai and Oba) uses a static permittivity of 13.6.", "Only the nearest neighbours are listed, so longer bonds may be left out."], "caution": "Some of these results are doubtful; see the notes after them.", "structure": {"cell": {"a": 5.972}, "sites": [["In", "3c", 0, 0.5, 0.5], ["Al", "1a", 0, 0, 0], ["As", "4e", 0.2391, 0.2391, 0.2391]], "relaxed_in": "r²SCAN+rVV10", "starting_structure": "an ordered model of a disordered alloy, made by putting other elements into a structure from the Materials Project or the Crystallography Open Database and relaxing it with the learned potential PET-OMat"}, "values": {"host_band_gap_eV": 1.03, "stable_charges": [2, 1, 0], "transition_levels": [{"charges": "+2/+1", "above_valence_band_eV": 0.34, "below_conduction_band_eV": 0.69}, {"charges": "+1/0", "above_valence_band_eV": 0.73, "below_conduction_band_eV": 0.31}], "formation_energy_with_fermi_level_at_valence_band_top_eV": {"+2": 0.4, "+1": 0.74, "0": 1.47, "-1": 3.21}, "formation_energy_with_fermi_level_in_mid_gap_eV": 1.26, "growth_for_these_energies": {"favours_the_defect": "most", "chemical_potentials_from_elements_at_0_K_eV": {"As": 0.0, "Al": -1.22}, "in_equilibrium_with": ["the phases into which the crystal would decompose, in its place", "elemental As", "solid InAs from the Materials Project"]}, "opposite_growth": {"chemical_potentials_from_elements_at_0_K_eV": {"As": -0.72, "Al": -0.5}, "in_equilibrium_with": ["the phases into which the crystal would decompose, in its place", "elemental In", "solid InAlAs₂ from Alexandria"], "adds_to_formation_energy_eV": 1.44}, "unpaired_electrons": {"+2": 0, "+1": 1, "0": 0}, "capture_of_a_carrier": {"charge_before": 2, "captures": "electron", "zero_phonon_line_eV": 0.69, "relaxation_energy_eV": 0.18, "mean_phonon_energy_meV": 22, "huang_rhys_factor": 8.0, "classical_barrier_to_nonradiative_capture_eV": 0.37, "emission_peak_if_radiative_eV": 0.51, "emission_width_at_300_K_eV": 0.23}}, "ground_state": {"method": "r²SCAN+rVV10", "program": "our DFT code", "energy_above_hull_meV_per_atom": 8, "magnetic_order": "none"}, "notes_on_the_results": {"notes": ["Aligned by the mean electrostatic potential, HSE06's valence-band top lies 0.16 eV below r²SCAN+rVV10's, and its conduction-band bottom 0.13 eV above r²SCAN+rVV10's, whose gap is 0.74 eV with the supercell's settings. Unless it is said below, a deep level stays put while those edges move, so its depth changes by that edge's shift.", "With r²SCAN+rVV10, VASP also relaxed the states that are stable or nearly so in a larger supercell, of 96 atoms whose images lie 14.6 Å apart, and corrected them likewise. That changed their energies by +0.01 eV at +2, −0.02 eV at +1 and −0.03 eV at 0. The results include those changes, while the structures, the relaxation that follows a capture and any other state's energy are the first cell's. Counting from the valence-band top, the first cell alone gave (+2/+1) at 0.37 eV; (+1/0) at 0.74 eV.", "At a charge of +2, it has 4 As at 2.48 Å, where Al had 4 As at 2.47 Å. At a charge of +1, with one unpaired electron and 79% of the atoms' spin on five As, it has 4 As at 2.56 Å, where Al had 4 As at 2.47 Å. At a charge of 0, it has 4 As at 2.61 Å, where Al had 4 As at 2.47 Å.", "These energies put the crystal 8 meV per atom above its competing phases of other formulas, which is within the functional's error, so it is taken as level with them, which narrows the chemical potentials' range or fixes them.", "At a charge of +2 the defect can capture an electron from the conduction-band bottom, which frees 0.69 eV. The atoms then move, by 2.1 amu^½ Å in mass-weighted distance, and give 0.18 eV to phonons, so the emission peaks at 0.51 eV. Of that relaxation, 0.03 eV is the correction for the cell's size, mostly for the ions' polarisation beyond it. The motion and its forces are only those within the cell. By the forces that set off that motion, the phonons' mean energy is 22 meV, and so the Huang–Rhys factor is 8.0. That makes the band 0.15 eV wide at half its height in the cold, and 0.23 eV at 300 K. The two states' parabolas cross 0.37 eV up, which is the classical barrier to capture without light. Any error in HSE06's gap passes into these energies. Stiff modes rule the phonons' mean energy, so the Huang–Rhys factor is a lower bound. In our tests in GaN, this method's emission peaks were 0.15 to 0.9 eV too low.", "These further numbers aren't settled. At a charge of +1 the search for a trapped electron found one that is bound by 0.69 eV, but only 17% of it lies on its leading atom. The distortion that traps the electron costs 0.16 eV, so that its light would peak at 0.18 eV.", "With the Fermi level at the valence-band top, the formation energy is 5.03 eV at a charge of −2. By these runs that charge is never stable, and in a larger cell the defect may not keep it.", "The remaining notes are on the crystal's structure and ground state.", "At its size, the gap in r²SCAN+rVV10 is typically 20 to 40% too narrow, by our tests, and can be under half the real one."]}, "run_times": {"this_property": ["Our DFT code, r²SCAN single point, 2 runs (8 atoms): 5 s (54 k-points) and 7 s (256 k-points) on 4 vCPUs (AMD EPYC).", "Our DFT code, r²SCAN single point with band energies, 3 runs (8 atoms): from 3 s (5×5×5 k-mesh, bands at 4 k-points) to 12 s (108 k-points, bands at 51 k-points) on 4 vCPUs (AMD EPYC), summing to 20 s.", "Our DFT code, HSE06 single point (8 atoms, 5×5×5 k-mesh): 27 s on 16 vCPUs (AMD EPYC).", "Our DFT code, r²SCAN DFPT Γ-point phonons, permittivity and Born charges with their ground state (8 atoms, 256 k-points, 256-point k-mesh for the density and further k-points of its own for the field's response): 51 s on 16 vCPUs (AMD EPYC).", "pydefect, finite-size charge corrections, 21 runs: 2 s each on 4 vCPUs, summing to 42 s.", "Its runs, timed or not, include those on the perfect crystal, and any on an element, but not those behind its hull of competing phases."]}}